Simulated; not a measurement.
{"formula": "LaBiO3", "space_group": "C2/c", "property": "infrared spectrum", "method": {"name": "r²SCAN, from the harmonic vibrations at Γ and the Born charges", "program": "dft", "known_error": "In our tests of r²SCAN on 200 measured infrared and Raman lines of 41 crystals, half of the frequencies were within 1.6% and nine in ten within 7%, soft ones worst, but no intensity was compared with a measurement."}, "notes": ["By symmetry, the optical modes are 13Ag + 14Bg, seen in Raman spectra alone; and 15Au + 15Bu, seen in infrared spectra alone.", "Only a few kinds of bond are examined in naming a mode's motion, so it may also stretch others.", "The lines are at their harmonic, transverse frequencies. Stability away from Γ wasn't calculated. Intensities are areas, averaged over directions and for a mole of the formula as it's written. A relative one has the largest as 100, and is null where symmetry forbids the line. Brackets give the direction of the field that is absorbed. Only the main shares of the kinetic energy are given.", "The values leave out spin–orbit coupling.", "The remaining notes are on the crystal's structure and ground state.", "With spin–orbit coupling a gap in r²SCAN is usually too narrow, so it needn't be nearer the real one than the gap without."], "caution": "Some of these results are doubtful; see the notes after them.", "values": {"infrared_active_lines": 30, "strongest_line_cm-1": 367, "its_intensity_km_per_mol": 611, "total_intensity_km_per_mol": 4138, "highest_polar_longitudinal_frequency_cm-1": 602, "lines": [{"frequency_cm-1": 30, "symmetry": "Bu (⊥ b)", "relative_intensity": 7, "raman_active": false, "kinetic_energy": "O 56%, La 28%, Bi 16%", "motion": "turns BiO₃ groups"}, {"frequency_cm-1": 42, "symmetry": "Bg", "relative_intensity": null, "raman_active": true, "kinetic_energy": "Bi 66%, O 25%"}, {"frequency_cm-1": 42, "symmetry": "Ag", "relative_intensity": null, "raman_active": true, "kinetic_energy": "Bi 66%, La 20%", "motion": "shifts BiO₃ groups"}, {"frequency_cm-1": 43, "symmetry": "Au (∥ b)", "relative_intensity": 0, "raman_active": false, "kinetic_energy": "Bi 78%", "motion": "shifts BiO₃ groups"}, {"frequency_cm-1": 54, "symmetry": "Bu (⊥ b)", "relative_intensity": 2, "raman_active": false, "kinetic_energy": "Bi 72%, La 16%", "motion": "shifts BiO₃ groups"}, {"frequency_cm-1": 58, "symmetry": "Au (∥ b)", "relative_intensity": 0, "raman_active": false, "kinetic_energy": "Bi 83%", "motion": "shifts BiO₃ groups"}, {"frequency_cm-1": 68, "symmetry": "Bg", "relative_intensity": null, "raman_active": true, "kinetic_energy": "Bi 54%, O 34%", "motion": "shifts BiO₃ groups"}, {"frequency_cm-1": 73, "symmetry": "Ag", "relative_intensity": null, "raman_active": true, "kinetic_energy": "Bi 88%", "motion": "shifts BiO₃ groups"}, {"frequency_cm-1": 86, "symmetry": "Au (∥ b)", "relative_intensity": 0, "raman_active": false, "kinetic_energy": "La 79%"}, {"frequency_cm-1": 88, "symmetry": "Bg", "relative_intensity": null, "raman_active": true, "kinetic_energy": "Bi 49%, O 26%, La 25%"}, {"frequency_cm-1": 101, "symmetry": "Bg", "relative_intensity": null, "raman_active": true, "kinetic_energy": "Bi 65%, O 33%", "motion": "shifts BiO₃ groups"}, {"frequency_cm-1": 101, "symmetry": "Bu (⊥ b)", "relative_intensity": 4, "raman_active": false, "kinetic_energy": "La 52%, Bi 27%, O 21%"}, {"frequency_cm-1": 102, "symmetry": "Ag", "relative_intensity": null, "raman_active": true, "kinetic_energy": "Bi 87%", "motion": "shifts BiO₃ groups"}, {"frequency_cm-1": 126, "symmetry": "Au (∥ b)", "relative_intensity": 0, "raman_active": false, "kinetic_energy": "La 60%, O 32%"}, {"frequency_cm-1": 127, "symmetry": "Bu (⊥ b)", "relative_intensity": 8, "raman_active": false, "kinetic_energy": "La 66%, O 20%"}, {"frequency_cm-1": 131, "symmetry": "Bg", "relative_intensity": null, "raman_active": true, "kinetic_energy": "La 75%, Bi 18%"}, {"frequency_cm-1": 141, "symmetry": "Bu (⊥ b)", "relative_intensity": 4, "raman_active": false, "kinetic_energy": "La 78%"}, {"frequency_cm-1": 143, "symmetry": "Au (∥ b)", "relative_intensity": 7, "raman_active": false, "kinetic_energy": "O 50%, La 39%"}, {"frequency_cm-1": 152, "symmetry": "Ag", "relative_intensity": null, "raman_active": true, "kinetic_energy": "La 72%, Bi 19%"}, {"frequency_cm-1": 159, "symmetry": "Bu (⊥ b)", "relative_intensity": 22, "raman_active": false, "kinetic_energy": "La 65%, O 27%"}, {"frequency_cm-1": 160, "symmetry": "Bg", "relative_intensity": null, "raman_active": true, "kinetic_energy": "La 68%, Bi 21%"}, {"frequency_cm-1": 168, "symmetry": "Au (∥ b)", "relative_intensity": 0, "raman_active": false, "kinetic_energy": "La 60%, O 30%"}, {"frequency_cm-1": 172, "symmetry": "Au (∥ b)", "relative_intensity": 8, "raman_active": false, "kinetic_energy": "La 78%"}, {"frequency_cm-1": 174, "symmetry": "Bu (⊥ b)", "relative_intensity": 31, "raman_active": false, "kinetic_energy": "O 53%, La 40%"}, {"frequency_cm-1": 187, "symmetry": "Bu (⊥ b)", "relative_intensity": 12, "raman_active": false, "kinetic_energy": "La 69%, O 20%"}, {"frequency_cm-1": 194, "symmetry": "Ag", "relative_intensity": null, "raman_active": true, "kinetic_energy": "O 86%", "motion": "turns BiO₃ groups"}, {"frequency_cm-1": 195, "symmetry": "Au (∥ b)", "relative_intensity": 1, "raman_active": false, "kinetic_energy": "O 82%", "motion": "turns BiO₃ groups"}, {"frequency_cm-1": 217, "symmetry": "Bu (⊥ b)", "relative_intensity": 56, "raman_active": false, "kinetic_energy": "O 88%", "motion": "bends BiO₃ groups"}, {"frequency_cm-1": 218, "symmetry": "Ag", "relative_intensity": null, "raman_active": true, "kinetic_energy": "O 92%", "motion": "bends BiO₃ groups"}, {"frequency_cm-1": 230, "symmetry": "Bg", "relative_intensity": null, "raman_active": true, "kinetic_energy": "O 93%", "motion": "bends BiO₃ groups"}, {"frequency_cm-1": 275, "symmetry": "Bg", "relative_intensity": null, "raman_active": true, "kinetic_energy": "O 93%", "motion": "turns BiO₃ groups"}, {"frequency_cm-1": 283, "symmetry": "Au (∥ b)", "relative_intensity": 29, "raman_active": false, "kinetic_energy": "O 86%", "motion": "bends BiO₃ groups"}, {"frequency_cm-1": 300, "symmetry": "Bu (⊥ b)", "relative_intensity": 6, "raman_active": false, "kinetic_energy": "O 93%", "motion": "turns BiO₃ groups"}, {"frequency_cm-1": 308, "symmetry": "Ag", "relative_intensity": null, "raman_active": true, "kinetic_energy": "O 97%", "motion": "turns BiO₃ groups"}, {"frequency_cm-1": 311, "symmetry": "Au (∥ b)", "relative_intensity": 20, "raman_active": false, "kinetic_energy": "O 97%", "motion": "turns BiO₃ groups"}, {"frequency_cm-1": 332, "symmetry": "Bg", "relative_intensity": null, "raman_active": true, "kinetic_energy": "O 97%", "motion": "turns BiO₃ groups"}, {"frequency_cm-1": 334, "symmetry": "Au (∥ b)", "relative_intensity": 73, "raman_active": false, "kinetic_energy": "O 95%", "motion": "stretches La–O"}, {"frequency_cm-1": 334, "symmetry": "Ag", "relative_intensity": null, "raman_active": true, "kinetic_energy": "O 99%", "motion": "turns BiO₃ groups"}, {"frequency_cm-1": 352, "symmetry": "Bu (⊥ b)", "relative_intensity": 80, "raman_active": false, "kinetic_energy": "O 94%", "motion": "bends BiO₃ groups"}, {"frequency_cm-1": 367, "symmetry": "Bu (⊥ b)", "relative_intensity": 100, "raman_active": false, "kinetic_energy": "O 93%", "motion": "bends BiO₃ groups"}, {"frequency_cm-1": 372, "symmetry": "Ag", "relative_intensity": null, "raman_active": true, "kinetic_energy": "O 97%", "motion": "bends BiO₃ groups"}, {"frequency_cm-1": 374, "symmetry": "Bg", "relative_intensity": null, "raman_active": true, "kinetic_energy": "O 96%", "motion": "bends BiO₃ groups"}, {"frequency_cm-1": 393, "symmetry": "Bu (⊥ b)", "relative_intensity": 94, "raman_active": false, "kinetic_energy": "O 94%", "motion": "stretches Bi–O antisymmetrically"}, {"frequency_cm-1": 395, "symmetry": "Au (∥ b)", "relative_intensity": 22, "raman_active": false, "kinetic_energy": "O 95%", "motion": "stretches Bi–O antisymmetrically"}, {"frequency_cm-1": 417, "symmetry": "Ag", "relative_intensity": null, "raman_active": true, "kinetic_energy": "O 94%", "motion": "stretches Bi–O antisymmetrically"}, {"frequency_cm-1": 423, "symmetry": "Bg", "relative_intensity": null, "raman_active": true, "kinetic_energy": "O 97%", "motion": "stretches Bi–O antisymmetrically"}, {"frequency_cm-1": 437, "symmetry": "Au (∥ b)", "relative_intensity": 6, "raman_active": false, "kinetic_energy": "O 91%", "motion": "stretches Bi–O antisymmetrically"}, {"frequency_cm-1": 439, "symmetry": "Ag", "relative_intensity": null, "raman_active": true, "kinetic_energy": "O 96%", "motion": "stretches Bi–O antisymmetrically"}, {"frequency_cm-1": 453, "symmetry": "Bu (⊥ b)", "relative_intensity": 43, "raman_active": false, "kinetic_energy": "O 97%", "motion": "stretches Bi–O antisymmetrically"}, {"frequency_cm-1": 456, "symmetry": "Bg", "relative_intensity": null, "raman_active": true, "kinetic_energy": "O 98%", "motion": "stretches La–O"}, {"frequency_cm-1": 486, "symmetry": "Bg", "relative_intensity": null, "raman_active": true, "kinetic_energy": "O 95%", "motion": "stretches Bi–O"}, {"frequency_cm-1": 523, "symmetry": "Au (∥ b)", "relative_intensity": 6, "raman_active": false, "kinetic_energy": "O 96%", "motion": "bends BiO₃ groups"}, {"frequency_cm-1": 533, "symmetry": "Ag", "relative_intensity": null, "raman_active": true, "kinetic_energy": "O 96%", "motion": "stretches Bi–O symmetrically"}, {"frequency_cm-1": 544, "symmetry": "Bu (⊥ b)", "relative_intensity": 30, "raman_active": false, "kinetic_energy": "O 95%", "motion": "stretches Bi–O symmetrically"}, {"frequency_cm-1": 558, "symmetry": "Au (∥ b)", "relative_intensity": 4, "raman_active": false, "kinetic_energy": "O 97%", "motion": "stretches Bi–O symmetrically"}, {"frequency_cm-1": 564, "symmetry": "Ag", "relative_intensity": null, "raman_active": true, "kinetic_energy": "O 100%", "motion": "bends BiO₃ groups"}, {"frequency_cm-1": 606, "symmetry": "Bg", "relative_intensity": null, "raman_active": true, "kinetic_energy": "O 95%", "motion": "stretches Bi–O"}]}, "structure": {"cell": {"a": 10.964, "b": 6.591, "c": 11.242, "beta": 108.61}, "sites": [["La", "4c", 0.25, 0.25, 0], ["La", "4e", 0, 0.2439, 0.25], ["Bi", "8f", 0.1347, 0.3526, 0.6375], ["O", "8f", 0.074, 0.3449, 0.0788], ["O", "8f", 0.1491, 0.4564, 0.8185], ["O", "8f", 0.1819, 0.0482, 0.3651]], "relaxed_in": "r²SCAN", "starting_structure": "a calculated one from the Alexandria database"}, "ground_state": {"method": "r²SCAN", "program": "dft", "energy_above_hull_meV_per_atom": 89, "magnetic_order": "none"}, "notes_on_the_results": {"notes": ["The second strongest line, at 393 cm⁻¹, is 94% as strong as the strongest, so a small error could make them change places.", "The Born charges, as means over directions and each element's atoms, are 4.20 for La, 3.09 for Bi and −2.43 for O. A line's dipole needn't follow from the mean Born charges, since their principal values run from 2.64 to 5.28 for La, from 2.28 to 3.59 for Bi and from −3.53 to −1.22 for O.", "The polar mode at 30 cm⁻¹ is so soft that a small error in the forces would move it far.", "The remaining notes are on the crystal's structure and ground state.", "The crystal's relaxation began in space group Cc with 20 atoms in the primitive cell, and ended within 0.03 Å of the higher symmetry of space group C2/c.", "Another structure of this formula, one built by analogy with a form of LaAsO₃, in space group P2_1/m, lies 10 meV per atom below the crystal.", "Without spin–orbit coupling, a wide gap in r²SCAN of an oxide of Bi is typically within about 10% of the measured edge of absorption."]}, "run_times": {"this_property": ["r²SCAN DFPT Γ-point phonons, permittivity and Born charges with their ground state (20 atoms, 30 k-points, further k-points of its own for the field's response): 2.5 min on 16 vCPUs (Intel Xeon).", "r²SCAN DFPT Γ-point phonons with their ground state (20 atoms, 96 k-points): 96 s on 16 vCPUs (AMD EPYC).", "Together these used 65 vCPU-minutes."]}}